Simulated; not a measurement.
{"formula": "FeHfF6", "space_group": "Immm", "property": "lattice thermal conductivity", "of": {"temperature_K": 300}, "method": {"name": "harmonic phonons by finite displacements in r²SCAN+U", "program": "Our DFT code for the forces and phonopy 4.13 for the interpolation, with our own scripts for the force constants and sums", "known_error": "In our tests of r²SCAN, 11 of 136 crystals with a measured structure had an imaginary mode, and in 7 crystals whose lowest mode was at 20i to 73i cm⁻¹, VASP's lay within 9 cm⁻¹ of it."}, "notes": ["Its magnetic state has less symmetry than its space group, as has any distortion that comes with it, which can split modes, and where it makes two kinds of one named point, the softer is listed.", "Wavevectors q are in the reciprocal axes of the conventional cell.", "The values leave out spin–orbit coupling.", "The remaining notes are on the crystal's structure and ground state.", "In our tests on five chlorides and bromides, the gap in r²SCAN with a U was up to 1.5 eV too narrow. We have tested no fluoride, whose gap may be several eV too narrow.", "r²SCAN+U can choose the wrong magnetic order, or give one to a crystal that really has none.", "With a U, an order of the d orbitals can distort a crystal far more than it really does."], "caution": "Some of these results are doubtful; see the notes after them.", "values": {"conductivity_W_per_m_K": null}, "structure": {"cell": {"a": 5.663, "b": 5.811, "c": 8.167}, "sites": [["Fe", "2a", 0, 0, 0], ["Hf", "2c", 0.5, 0.5, 0], ["F", "4i", 0, 0, 0.2558], ["F", "8n", 0.2501, 0.2562, 0]], "relaxed_in": "r²SCAN+U (U = 2.5 eV on Fe)", "starting_structure": "a calculated one from the Materials Cloud three-dimensional crystals database, as copied in the data set Massive Atomic Diversity"}, "ground_state": {"method": "r²SCAN+U", "program": "our DFT code", "energy_above_hull_meV_per_atom": 17, "magnetic_order": "antiferromagnetic"}, "notes_on_the_results": {"notes": ["No conductivity was calculated, since the Boltzmann equation needs every phonon to be real.", "There are imaginary modes at 6 of the 6 wavevectors that were calculated. The lowest calculated mode is 186i cm⁻¹ at q = (1/2, 0, 1/2). It has 96% of its kinetic energy on F, and moves the atoms mostly along b. F moves furthest. So the crystal would distort at 0 K, unless zero-point motion prevents it. Heat can make such a structure stable, which harmonic phonons can't show.", "Its d or f orbitals are ordered, and how its modes split depends on which of their states the search found.", "The remaining notes are on the crystal's structure and ground state.", "The crystal's relaxation began in space group Fm-3m with 8 atoms in the primitive cell, and didn't keep that symmetry."]}, "run_times": {"this_property": ["Our DFT code, r²SCAN+U single point, 69 runs (spin-polarised): from 15 s (16 atoms, 64 k-points) to 3.0 min (32 atoms, 32 k-points) on 16 vCPUs (AMD EPYC), summing to 1.7 h.", "Our DFT code, PBEsol+U single point, 4 runs (16 atoms, spin-polarised): from 9 s (24 k-points, light settings) to 14 s (32 k-points) on 4 vCPUs (AMD EPYC), summing to 48 s.", "Our DFT code, PBEsol+U search for the lowest filling of the orbitals, 2 runs (16 atoms, 15 k-points, spin-polarised, light settings): 5 s to 3.4 min each on 4 vCPUs (AMD EPYC).", "Our DFT code, PBEsol+U relaxation, 2 runs (16 atoms, spin-polarised): 12 s (32 k-points, 5 steps) and 19 s (160 k-points, 2 steps) on 16 vCPUs (AMD EPYC).", "Our DFT code, PBEsol+U single point with band energies, 2 runs (16 atoms, 160 k-points, spin-polarised): 18 s (bands at 19 k-points) and 22 s (bands at 80 k-points) on 16 vCPUs (AMD EPYC).", "Our DFT code, PBEsol+U DFPT permittivity and Born charges with their ground state (16 atoms, 32 k-points, spin-polarised): 69 s on 16 vCPUs (AMD EPYC).", "phonopy, phonon spectrum and thermal properties from given force constants (8 atoms): 4 s on 4 vCPUs (AMD EPYC).", "phonopy, phonon density of states from given force constants (8 atoms): 3 s on 4 vCPUs (AMD EPYC).", "Together these used 29 vCPU-hours."]}}